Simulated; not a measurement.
{"formula": "HfZrO4", "space_group": "P-1", "property": "a dopant's or impurity's charge states, levels and formation energy", "of": {"defect": "Pb on Zr's site"}, "series": ["Guests on Zr's site in HfZrO4 (P-1)", "Pb on Zr's site in different crystals"], "results": {"r²SCAN": {"method": {"name": "r²SCAN supercell at one k-point, searched from several starting structures in PBEsol, corrected for its size, and set against HSE06's band edges, with the energies of the states that are stable or nearly so from a larger supercell of 144 atoms", "program": "VASP 6.6.1 for the supercells and the alignment of the band edges, and our DFT code for the host's permittivities, gap in HSE06 and competing phases, with our own scripts for the search, the relaxations and the size correction", "known_error": "As it's run here, against 16 measured levels of s and p elements on a site (12 in Si or Ge), this method was 0.09 eV off on average, or 7% of the gap (34% at worst), where guessing mid-gap is 31% off. That passed our mark. It gave no value for 2 more. The tests of the method as it's run here weren't blind: the calculation, and our rules for which values count, were refined after results on those cases had been seen, though nothing was fitted to them. Formation energies were checked only for 8 interstitial 3d metals in Si, and were 0.43 eV (16%) from measured ones on average, and mostly too low.", "formation_energies": "They are VASP's, all lowered by 0.07 eV, which is our DFT code's difference from it on single points at a charge of 0, each with its own elements. That is because VASP's PAW files here are lighter. At a charge of −2 the shifted energy still lies about 0.15 eV below our DFT code's."}, "values": {"host_band_gap_in_HSE06_eV": 5.38, "stable_charges": [0, -2], "further_charges_may_be_stable": true, "transition_levels": [{"charges": "0/-2", "above_valence_band_eV": 3.06, "below_conduction_band_eV": 2.32}], "formation_energy_with_fermi_level_at_valence_band_top_eV": {"0": 1.14, "-1": 4.29, "-2": 7.25}, "formation_energy_with_fermi_level_in_mid_gap_eV": 1.14, "growth_for_these_energies": {"favours_the_defect": "most", "chemical_potentials_from_elements_at_0_K_eV": {"Pb": -1.39, "Zr": -9.04}, "in_equilibrium_with": ["O₂ gas at 1000 K and 1 bar", "solid PbO from the Materials Project", "solid ZrO₂ from the Materials Project"]}, "capture_of_a_carrier": {"charge_before": -2, "captures": "hole", "zero_phonon_line_eV": 2.96, "relaxation_energy_eV": 0.84, "mean_phonon_energy_meV": 64, "huang_rhys_factor": 13.2, "classical_barrier_to_nonradiative_capture_eV": 1.34, "emission_peak_if_radiative_eV": 2.12, "emission_width_at_300_K_eV": 0.59}}, "bader_charges": {"method": "Bader's partition of r²SCAN's density in our DFT code, on VASP's structures and spins, in units of e. They are usually much smaller than formal charges.", "by_the_cell's_charge": {"+2": {"guest": 2.22, "atom_that_it_replaces": 2.69, "nearest_neighbours": [{"element": "O", "count": 7, "mean_charge": -1.12, "in_the_perfect_crystal": -1.36}]}, "0": {"guest": 2.23, "atom_that_it_replaces": 2.69, "nearest_neighbours": [{"element": "O", "count": 7, "mean_charge": -1.3, "in_the_perfect_crystal": -1.36}]}, "−2": {"guest": 1.42, "atom_that_it_replaces": 2.69, "nearest_neighbours": [{"element": "O", "count": 7, "mean_charge": -1.34, "in_the_perfect_crystal": -1.36}]}}}, "second_code": {"method": "Our DFT code repeated the stable states in r²SCAN as single points on VASP's structures and spins, with its own PAW files and its own energies of the elements. It then searched each for a lower electronic state, with the spin free and the atoms held. The structures, the band edges, any change in a larger supercell and any hydrogen-like estimate are taken from the first calculation, so those aren't checked. For a localised carrier only the closed shell at its structure was repeated, since its energy is taken from that.", "levels_above_valence_band": {"(0/−2)": {"VASP_eV": 3.06, "dft_eV": 3.13, "difference_as_percent_of_the_gap": 1.4}}, "formation_energy_from_the_elements_in_mid_gap": {"VASP_eV": 8.86, "dft_eV": 8.79, "difference_as_percent": -0.8}, "search_by_charge": {"+2": "It found no state more than 0.05 eV lower.", "0": "It found no state more than 0.05 eV lower.", "−2": "It found no state more than 0.05 eV lower."}}, "g0w0": {"method": "Our DFT code ran G₀W₀ from r²SCAN, without spin–orbit coupling, on the host's own cell, with a k-mesh of 3×3×3, and on the defect's closed shells, with the supercell's 72 sites and one k-point. A closed shell's quasiparticle gives the level with the atoms held, and our own code corrects that for the cell's size, taking its charge as a point. VASP's energy of the relaxation that follows is added where an electron leaves, and subtracted where one arrives. A level that takes several electrons at once is the mean of its steps. These levels weren't converged in the cell's size or checked against measurements, and a d or f level can depend strongly on the functional from which G₀W₀ starts.", "host's_gap_eV": 5.74, "levels": {"(0/−2)": {"r²SCAN's_level_as_percent_of_HSE06's_gap": 57, "G₀W₀'s_level_above_its_valence_band_eV": 3.04, "as_percent_of_its_gap": 53, "steps": [{"from_charge": 0, "to_charge": -1, "G₀W₀'s_level_with_the_atoms_held_eV": 4.29, "r²SCAN's_relaxation_energy_eV": 1.06, "change_in_a_larger_supercell_eV": -0.03}, {"from_charge": -2, "to_charge": -1, "G₀W₀'s_level_with_the_atoms_held_eV": 2.07, "r²SCAN's_relaxation_energy_eV": 0.84, "change_in_a_larger_supercell_eV": -0.04}]}}}}, "HSE06": {"method": {"name": "HSE06 supercell at one k-point, with the atoms relaxed from where r²SCAN left them after a search in PBEsol, and corrected for its size, with r²SCAN's changes of energy in a larger supercell of 144 atoms", "program": "Our DFT code, after the semilocal runs in VASP 6.6.1, with our own scripts for the search, the relaxations and the size correction", "known_error": "As it's run here, against 18 measured levels of s and p elements on a site (13 in Si or Ge), this method was 0.08 eV off on average, or 9% of the gap (36% at worst), and mostly too high, where guessing mid-gap is 32% off. That passed our mark. The tests of the method as it's run here weren't blind: the calculation, and our rules for which values count, were refined after results on those cases had been seen, though nothing was fitted to them."}, "values": {"host_band_gap_eV": 5.45, "stable_charges": [0, -2], "further_charges_may_be_stable": true, "transition_levels": [{"charges": "0/-2", "above_valence_band_eV": 3.17, "below_conduction_band_eV": 2.28}]}}, "DD-RSH-CAM": {"method": {"name": "DD-RSH-CAM supercell at one k-point, with the atoms relaxed from where r²SCAN left them after a search in PBEsol, and corrected for its size, with r²SCAN's changes of energy in a larger supercell of 144 atoms", "program": "Our DFT code, after the semilocal runs in VASP 6.6.1, with our own scripts for the search, the relaxations and the size correction", "known_error": "As it's run here, against 16 measured levels of s and p elements on a site (13 in Si or Ge), this method was 0.10 eV off on average, or 10% of the gap (42% at worst), and mostly too high, where guessing mid-gap is 31% off. That passed our mark. It gave no value for 2 more. The tests of the method as it's run here weren't blind: the calculation, and our rules for which values count, were refined after results on those cases had been seen, though nothing was fitted to them."}, "values": {"host_band_gap_eV": 6.53, "stable_charges": [0, -2], "further_charges_may_be_stable": true, "transition_levels": [{"charges": "0/-2", "above_valence_band_eV": 3.88, "below_conduction_band_eV": 2.65}]}}}, "agreement": "The functionals r²SCAN, HSE06 and DD-RSH-CAM agree that this defect can turn negative (an acceptor level), and that it is stable at a charge of 0 and −2. A level counts here however deep it is, and needn't dope the crystal. Further charges may be stable in each. The one level that can be compared is (0/−2): r²SCAN, HSE06 and DD-RSH-CAM put it 57%, 58% and 59% of the way up their gaps, and differ by 2% of the gap. These results aren't independent: the hybrids start from r²SCAN's structures and spins, or from each other's, and try no other charge, and r²SCAN takes HSE06's band edges.", "formation_energy_from_the_elements_in_mid_gap": {"about": "The guest comes from its element at 0 K, and any atom that it replaces returns to its own, so no compound limits their chemical potentials. The Fermi level is in the middle of HSE06's gap, and each method has its own lowest charge there. The elements have r²SCAN's structures and magnetic orders in each method, but for weak moments and moves worth under 0.05 eV, and any change that r²SCAN found in a larger supercell is added in each. Unless it's noted otherwise, the r²SCAN and rev-vdW-DF2 values are VASP's, shifted by our DFT code's difference from it on single points in r²SCAN. The HSE06 value comes from the same code and supercells as its levels, with no dispersion forces. The rev-vdW-DF2 value comes from single points in VASP on r²SCAN's structures and spins, at each charge within 0.5 eV of the lowest in r²SCAN. HSE06's and rev-vdW-DF2's formation energies haven't been checked against measurements. HSE06's value rests on elemental Zr, and a hybrid is poorly suited to a metal with partly filled d bands.", "r²SCAN": {"program": "VASP, shifted towards our DFT code", "charge": 0, "energy_eV": 8.79}, "HSE06": {"program": "our DFT code", "charge": 0, "energy_eV": 9.05, "by_charge_with_fermi_level_at_valence_band_top_eV": {"0": 9.05, "−2": 15.38}}, "rev-vdW-DF2": {"program": "VASP, shifted towards our DFT code", "charge": 0, "energy_eV": 8.52}, "agreement": {"on_the_sign": "they agree", "spread_eV": 0.53, "spread_as_percent_of_the_mean_size": 6}}, "explaining_quantities": {"about": "These are for the first supercell, and the charges that came out stable, except those whose energy is only an estimate. Each functional relaxes from the last one's structure, and stops once it's predicted to gain under 8 meV more (16 in r²SCAN, after its first step), so distances may be a few hundredths of an Å off its own minimum, or still the last one's. One k-point can split bonds that should be equal, by as much as 6% for a soft centre in a narrow gap, and so a splitting of that size doesn't show a real distortion. A guest's move off its site may be false too. Orbitals are Kohn–Sham ones at the supercell's one k-point, which misses the band edges, and count from that functional's own valence-band top with no correction for the cell's charge, so they aren't transition levels. The nearest atoms needn't all be bonded.", "host_band_edges_on_r²SCAN's_structure_with_the_mean_potentials_aligned": {"r²SCAN": {"valence_band_top_eV": 0.0, "conduction_band_bottom_eV": 4.29}, "HSE06": {"valence_band_top_eV": -0.7, "conduction_band_bottom_eV": 4.68}}, "host_static_permittivity_in_r²SCAN_principal_values": [15.5, 19.6, 21.4], "r²SCAN": {"moments_and_shares": "within VASP's atomic spheres", "nearest_atoms_of_the_replaced_atom_Å": {"O": [2.06, 2.07, 2.15, 2.16, 2.18, 2.26, 2.27]}, "by_charge": {"+2": {"is_settled": false, "nearest_atoms_Å": {"O": [2.1, 2.1, 2.19, 2.21, 2.21, 2.24, 2.44]}, "guest_off_its_site_Å": 0.21, "largest_move_of_a_host_atom_Å": 1.02, "the_cell's_moment_μB": 0, "highest_filled_orbital": {"eV": -0.04, "percent_on_the_guest": 0}, "lowest_empty_orbital": {"eV": 2.62, "percent_on_the_guest": 37}}, "+1": {"is_settled": false, "nearest_atoms_Å": {"O": [2.12, 2.16, 2.2, 2.22, 2.22, 2.24, 2.33]}, "guest_off_its_site_Å": 0.11, "largest_move_of_a_host_atom_Å": 0.13, "percent_of_the_trapped_carrier_on_the_guest": 0}, "0": {"nearest_atoms_Å": {"O": [2.11, 2.12, 2.19, 2.21, 2.25, 2.3, 2.35]}, "guest_off_its_site_Å": 0.05, "largest_move_of_a_host_atom_Å": 0.1, "the_cell's_moment_μB": 0, "highest_filled_orbital": {"eV": -0.06, "percent_on_the_guest": 0}, "lowest_empty_orbital": {"eV": 2.91, "percent_on_the_guest": 37}}, "-2": {"nearest_atoms_Å": {"O": [2.25, 2.27, 2.4, 2.41, 2.5, 2.54, 2.54]}, "guest_off_its_site_Å": 0.12, "largest_move_of_a_host_atom_Å": 0.33, "the_cell's_moment_μB": 0, "highest_filled_orbital": {"eV": 1.7, "percent_on_the_guest": 33}, "lowest_empty_orbital": {"eV": 4.51, "percent_on_the_guest": 0}}}}, "HSE06": {"moments_and_shares": "Hirshfeld's and Voronoi's, in our DFT code", "nearest_atoms_of_the_replaced_atom_Å": {"O": [2.05, 2.06, 2.14, 2.16, 2.17, 2.26, 2.27]}, "by_charge": {"+2": {"is_settled": false, "nearest_atoms_Å": {"O": [2.07, 2.08, 2.17, 2.17, 2.19, 2.22, 2.43]}, "guest_off_its_site_Å": 0.22, "largest_move_of_a_host_atom_Å": 1.04, "the_cell's_moment_μB": 0, "highest_filled_orbital": {"eV": -0.05, "percent_on_the_guest": 0}, "lowest_empty_orbital": {"eV": 3.94, "percent_on_the_guest": 31}}, "0": {"nearest_atoms_Å": {"O": [2.1, 2.12, 2.17, 2.2, 2.21, 2.28, 2.35]}, "guest_off_its_site_Å": 0.04, "largest_move_of_a_host_atom_Å": 0.09, "the_cell's_moment_μB": 0, "highest_filled_orbital": {"eV": -0.04, "percent_on_the_guest": 0}, "lowest_empty_orbital": {"eV": 4.18, "percent_on_the_guest": 30}}, "-2": {"nearest_atoms_Å": {"O": [2.25, 2.27, 2.4, 2.4, 2.51, 2.52, 2.55]}, "guest_off_its_site_Å": 0.11, "largest_move_of_a_host_atom_Å": 0.33, "the_cell's_moment_μB": 0, "highest_filled_orbital": {"eV": 2.07, "percent_on_the_guest": 31}, "lowest_empty_orbital": {"eV": 5.68, "percent_on_the_guest": 0}}}}, "DD-RSH-CAM": {"moments_and_shares": "Hirshfeld's and Voronoi's, in our DFT code", "nearest_atoms_of_the_replaced_atom_Å": {"O": [2.05, 2.06, 2.13, 2.15, 2.16, 2.26, 2.28]}, "by_charge": {"+2": {"is_settled": false, "nearest_atoms_Å": {"O": [2.07, 2.08, 2.16, 2.17, 2.18, 2.22, 2.45]}, "guest_off_its_site_Å": 0.23, "largest_move_of_a_host_atom_Å": 1.04, "the_cell's_moment_μB": 0, "highest_filled_orbital": {"eV": -0.05, "percent_on_the_guest": 0}, "lowest_empty_orbital": {"eV": 5.04, "percent_on_the_guest": 32}}, "0": {"nearest_atoms_Å": {"O": [2.09, 2.1, 2.15, 2.18, 2.19, 2.3, 2.36]}, "guest_off_its_site_Å": 0.04, "largest_move_of_a_host_atom_Å": 0.07, "the_cell's_moment_μB": 0, "highest_filled_orbital": {"eV": -0.06, "percent_on_the_guest": 0}, "lowest_empty_orbital": {"eV": 5.34, "percent_on_the_guest": 31}}, "-2": {"nearest_atoms_Å": {"O": [2.24, 2.25, 2.39, 2.42, 2.53, 2.53, 2.56]}, "guest_off_its_site_Å": 0.12, "largest_move_of_a_host_atom_Å": 0.33, "the_cell's_moment_μB": 0, "highest_filled_orbital": {"eV": 2.32, "percent_on_the_guest": 33}, "lowest_empty_orbital": {"eV": 6.76, "percent_on_the_guest": 0}}}}}, "structure": {"host": {"relaxed_in": "r²SCAN", "relaxed_by": "our DFT code", "cell": {"a": 5.133, "b": 5.204, "c": 5.312, "alpha": 89.89, "beta": 80.57, "gamma": 89.85}, "sites": [["Hf", "2i", 0.2229, 0.4587, 0.2084], ["Zr", "2i", 0.2246, 0.0427, 0.7095], ["O", "2i", 0.0505, 0.7554, 0.9784], ["O", "2i", 0.052, 0.7403, 0.4782], ["O", "2i", 0.4289, 0.167, 0.3435], ["O", "2i", 0.4318, 0.3345, 0.8447]], "starting_structure": "an ordered model of a disordered alloy, made by putting other elements into a structure from the Materials Project or the Crystallography Open Database and relaxing it with the learned potential PET-OMat"}, "defect_in_r²SCAN": {"supercell_vectors_Å": [[-6.006, 5.199, -5.218], [-6.042, -5.209, -5.214], [-3.35, 0.023, 10.493]], "the_16_nearest_atoms_from_the_guest_by_charge_Å": {"+2, not settled": [["O", 1.89, -0.85, -0.33], ["O", -0.65, -1.4, 1.43], ["O", -1.04, -1.44, -1.29], ["O", 1.19, 1.83, -0.35], ["O", -1.46, 1.26, -1.08], ["O", -0.91, 1.26, 1.61], ["O", 1.14, 1.24, -1.76], ["Hf", -2.2, -2.49, 0.38], ["Zr", 2.66, -0.29, -2.27], ["Zr", -1.72, -0.27, 3.04], ["O", -3.36, -0.99, -0.41], ["Hf", -2.12, 2.8, 0.38], ["Zr", -2.67, -0.32, -2.3], ["Hf", -0.42, 2.44, -2.67], ["O", 1.3, -1.66, -2.97], ["O", 2.22, -1.79, 2.28]], "+1, not settled": [["O", 1.86, -0.97, -0.23], ["O", -0.66, -1.44, 1.47], ["O", 0.8, 0.79, -1.89], ["O", -1.57, 1.24, -0.96], ["O", 1.31, 1.62, 0.78], ["O", -1.09, -1.55, -1.19], ["O", -1.07, 1.18, 1.7], ["Zr", 2.53, -0.35, -2.19], ["Hf", -2.23, -2.55, 0.46], ["Zr", -2.66, -0.36, -2.15], ["Hf", -0.4, 2.28, -2.6], ["Hf", -2.19, 2.7, 0.47], ["O", -3.36, -1.0, -0.23], ["Zr", -1.76, -0.34, 3.09], ["Hf", 0.45, 2.32, 2.7], ["O", 1.31, -1.87, -2.86]], "0": [["O", 1.81, -1.05, -0.29], ["O", 1.16, 1.62, 0.74], ["O", -0.71, -1.48, 1.45], ["O", 0.72, 0.69, -1.98], ["O", -1.64, 1.18, -0.98], ["O", -1.14, -1.59, -1.21], ["O", -1.18, 1.12, 1.7], ["Zr", 2.46, -0.42, -2.23], ["Hf", 0.41, 2.21, 2.63], ["Hf", -0.47, 2.21, -2.63], ["Hf", -2.28, -2.59, 0.45], ["Hf", -2.24, 2.64, 0.45], ["Zr", -2.72, -0.41, -2.18], ["Zr", -1.83, -0.4, 3.07], ["O", -3.43, -1.06, -0.25], ["O", 2.12, -1.93, 2.34]], "-2": [["O", 1.99, -0.99, -0.36], ["O", 1.14, 1.83, 0.71], ["O", -0.86, -1.58, 1.58], ["O", 0.7, 0.74, -2.19], ["O", -1.33, -1.67, -1.31], ["O", -1.82, 1.35, -1.15], ["O", -1.31, 1.26, 1.77], ["Zr", 2.4, -0.36, -2.26], ["Hf", 0.39, 2.27, 2.57], ["Hf", -2.32, -2.53, 0.43], ["Hf", -2.24, 2.66, 0.4], ["Zr", -2.73, -0.35, -2.2], ["Hf", -0.52, 2.24, -2.67], ["Zr", -1.85, -0.34, 3.03], ["O", -3.46, -0.97, -0.24], ["O", 2.08, -1.89, 2.3]]}}}, "notes": {"on all the methods": ["Charges from +2 to −2 were calculated, in a supercell of 72 atoms whose images lie 9.5 Å apart. There, at one mean-value k-point, away from Γ, VASP relaxed 69 defect structures with PBEsol, and then, with r²SCAN, the best at each charge that the defect held. A relaxation stops, often at its first step in the second functional, once it is predicted to gain under 4 meV more in the first or 8 meV in the second (16 after its first step), and that gain is counted. One that runs out of steps may have up to 50 meV left. The size correction (after Kumagai and Oba) uses a static permittivity of 16 to 21 by axis. Of the structures in PBEsol, 24 began from random distortions, at charges of +2, 0, −1 and −2, and eleven of these came to no usable end. Where PBEsol left other forms near the best there, the lowest few were relaxed in r²SCAN too. That stage found no clearly lower state that is counted.", "Spin–orbit coupling is left out, and could move a level in the 6p shell of Pb by half an eV or more, though hardly one in its 6s shell.", "An electron that might trap itself beside it wasn't sought.", "This Pb has no valence electron left to give once the defect's charge is 0, so at +2 the further holes are on the host's atoms.", "Only the nearest neighbours are listed, so longer bonds may be left out.", "Every value leaves out spin–orbit coupling, which in r²SCAN hardly changes the host's gap.", "The host was relaxed with its symmetry kept. On a coarser k-mesh that both codes took, VASP's gap with the supercell's PAW files differs from our DFT code's in HSE06 by −0.027 eV (−0.5%), and in DD-RSH-CAM by −0.047 eV (−0.7%). The conduction-band bottom is set by our DFT code's gap, so depths below it from VASP's cells would change by as much against VASP's own.", "DD-RSH-CAM's share of exact exchange comes from the electronic permittivity in r²SCAN, and wasn't made self-consistent. Fitted to the screening in the random-phase approximation on r²SCAN's bands, its inverse range is 1.49 Å⁻¹.", "The search can still miss a lower structure. In 91 settled defects of a random sample, twelve further random starting structures at each charge that they held lowered the least energy at some Fermi level by over 0.1 eV in 11, in r²SCAN's first supercell. The median of those falls was 0.4 eV (17% of the gap), and the largest 1.9 eV. Counting unstable charges too, 27 of 424 states fell by over 0.1 eV. This record's values include no such further random structures.", "To scale any error here, 0.1 eV is 1.9% of this crystal's gap in HSE06. The tests and other runs of ours that the methods' notes cite mostly used earlier builds of the programs."], "on r²SCAN": ["Aligned by the mean electrostatic potential, HSE06's valence-band top lies 0.70 eV below r²SCAN's, and its conduction-band bottom 0.39 eV above r²SCAN's, whose gap is 4.29 eV with the supercell's settings. Unless it is said below, a deep level stays put while those edges move, so its depth changes by that edge's shift.", "With r²SCAN, VASP also relaxed the states that are stable or nearly so in a larger supercell, of 144 atoms whose images lie 12.4 Å apart, and corrected them likewise. That changed their energies by +0.13 eV at +2, 0.00 eV at +1 with the hole trapped, 0.00 eV at 0, −0.03 eV at −1 and −0.07 eV at −2. The results include those changes, while the structures and the relaxation that follows a capture are the first cell's. Any other charge takes the change of the nearest one that was repeated without a trapped carrier. Counting from the valence-band top, the first cell alone gave (+2/+1) at 0.39 eV; (+1/0) at 0.44 eV; (0/−2) at 3.09 eV. Not all of that is settled. A still larger cell might move (+2/+1) by up to as much again, either way.", "The level (0/−2) takes more than one electron at once, but there the charge −1 lies 0.09 eV higher, so near that a negative U isn't shown.", "At a charge of 0, it has 7 O at 2.11 to 2.35 Å, where Zr had 7 O at 2.05 to 2.27 Å. At a charge of +2, it has 7 O at 2.10 to 2.44 Å, where Zr had 7 O at 2.05 to 2.27 Å, and one O atom has moved 1.0 Å off its site, and two O have formed a bond of 1.52 Å. At a charge of −2, it has 7 O at 2.25 to 2.54 Å, where Zr had 7 O at 2.05 to 2.27 Å. At a charge of +1 the defect has the localised hole. 66% of its orbital is on one O, with 16% in all on two more O nearby. The first O's 2 bonds to Hf, of 2.03 to 2.12 Å, lengthen by 0.09 Å, and its bond to Pb, of 2.12 Å, lengthens by 0.10 Å.", "At a charge of −2 the defect can capture a hole from the valence-band top, which frees 2.96 eV. The atoms then move, by 1.6 amu^½ Å in mass-weighted distance, and give 0.84 eV to phonons, so the emission peaks at 2.12 eV. Of that relaxation, 0.29 eV is the correction for the cell's size, mostly for the ions' polarisation beyond it. The motion and its forces are only those within the cell. By the forces that set off that motion, the phonons' mean energy is 64 meV, and so the Huang–Rhys factor is 13. That makes the band 0.54 eV wide at half its height in the cold, and 0.59 eV at 300 K. The two states' parabolas cross 1.3 eV up, which is the classical barrier to capture without light. Any error in HSE06's gap passes into these energies. This capture is at the level (−1/−2), 2.96 eV above the valence-band top and 2.42 eV below the conduction-band bottom. That isn't among the levels above, since the state at a charge of −1 misses being stable by 0.09 eV where it comes nearest. In that state, with one unpaired electron and 34% of the atoms' spin on one Pb, it has 7 O at 2.18 to 2.46 Å, where Zr had 7 O at 2.05 to 2.27 Å. Stiff modes rule the phonons' mean energy, so the Huang–Rhys factor is a lower bound. The hole is taken from its band's edge, though by this method it first traps itself in this crystal, by 0.35 eV, which would lower the zero-phonon line by as much. In our tests of an earlier version of this method in GaN, emission peaks were 0.15 to 0.9 eV too low, or 4 to 26% of its gap.", "At a charge of +2, some of the holes are in a bond between the host's own O atoms. In r²SCAN the lowest such bond that we found in the perfect crystal, calculated likewise, has its own level (+2/0) 0.42 eV above the valence-band top. The defect's state in r²SCAN lies 0.15 eV higher than it would with such holes in such bonds far away, so they are taken as the host's, and that method counts no charge from +2 up. A hole traps itself beside it by 0.43 eV, and in the perfect crystal by 0.35 eV, so the defect hardly binds it, and the energy and levels at a charge of +1 aren't counted. Whether a charge more positive than 0 is stable isn't known, since that turns on an energy that this method can't give.", "These numbers aren't settled, and are only for information. With the Fermi level at the valence-band top, the formation energy came out at 0.44 eV at a charge of +2 and 0.71 eV at +1. A localised carrier's energy is from an orbital of the distorted cell without it, and moves with its band edge from r²SCAN to HSE06. Counted from the valence-band top, the runs put the level (+2/+1) at 0.26 eV and the level (+1/0) at 0.43 eV.", "O₂ is taken as no richer than at 1000 K and 1 bar, and all else is at 0 K. With the Fermi level less than 1.75 eV below the conduction-band bottom its energy is below zero, so it would form until it had pushed the Fermi level back.", "HSE06 often makes so wide a gap too narrow, by a few tenths of an eV or, in the widest, by over 2 eV, so levels may lie further from one edge or both than is given, and one just inside the true gap may be missed. The edges' error also passes into the formation energies of charged states, and of those with a shallow or localised carrier.", "The chemical potentials rest on energies at 0 K in r²SCAN, by our DFT code, of the elements, the host and any competing phases, each relaxed within its symmetry and searched for lower magnetic states in small cells. Those phases were picked from lists of known and predicted crystals by earlier calculations and learned potentials' estimates, so one may have been missed. Unmeasured cells that seem to be only the host with a little of the guest weren't counted.", "Between the charges +2 and 0 this Pb's Bader charge changes by only 0.01 e, so the carriers that make that difference probably lie mostly on the host's atoms."], "on HSE06": ["Our DFT code then relaxed the perfect cell and six of the defect's structures in HSE06, on the same lattice. The perfect cell's atoms moved by up to 0.02 Å, which gained 0.10 eV, and the defect's structures were given the same moves beforehand. The valence-band top and the gap of 5.45 eV are HSE06's by our DFT code for the crystal's own cell, whose atoms were relaxed likewise, but on a k-mesh and with its symmetry kept. That widened the gap by 0.07 eV.", "The study in r²SCAN has these doubts. At a charge of +2, some of the holes are in a bond between the host's own O atoms. In r²SCAN the lowest such bond that we found in the perfect crystal, calculated likewise, has its own level (+2/0) 0.42 eV above the valence-band top. The defect's state in r²SCAN lies 0.15 eV higher than it would with such holes in such bonds far away, so they are taken as the host's, and that method counts no charge from +2 up. A hole traps itself beside it by 0.43 eV, and in the perfect crystal by 0.35 eV, so the defect hardly binds it, and the energy and levels at a charge of +1 aren't counted. Whether a charge more positive than 0 is stable isn't known, since that turns on an energy that this method can't give. The hybrid started only from its structures, so a level beside a charge of +1 isn't settled here either.", "At a charge of +2, some of the holes are in a bond between the host's own O atoms. In HSE06 the lowest such bond that we found in the perfect crystal, calculated likewise, has its own level (+2/0) 0.58 eV above the valence-band top. The defect's state in HSE06 lies 0.17 eV higher than it would with such holes in such bonds far away, so they are taken as the host's, and that method counts no charge from +2 up. Whether a charge more positive than 0 is stable isn't known.", "At each structure's end our DFT code searched for a lower electronic state, with the net spin free. The atoms were held in that search, so it can miss a state that is lower only once they have moved. For the states that count it found none more than 0.03 eV lower.", "With r²SCAN, VASP also relaxed the states that are stable or nearly so in a larger supercell, of 144 atoms whose images lie 12.4 Å apart, and corrected them likewise. That changed their energies by +0.13 eV at +2, 0.00 eV at +1, 0.00 eV at 0, −0.03 eV at −1 and −0.07 eV at −2. HSE06 wasn't run in that cell, and its energies at those charges are given the same changes. A still larger cell might move a level by up to as much again, either way. Any other charge takes the change of the nearest one that was repeated without a trapped carrier. Where its own hole is spread and not trapped, that state takes the change of the one without it.", "As the Fermi level rises through the gap, the defect's charge seems to go from +2 to 0, then −2. (+2/0) isn't settled, and came out 0.50 eV above the valence-band top and 4.95 eV below the conduction-band bottom. It takes more than one electron at once (negative U), and there the charge +1 lies 0.26 eV higher. (0/−2) lies 3.17 eV above the valence-band top and 2.28 eV below the conduction-band bottom. It takes more than one electron at once (negative U), and there the charge −1 lies 0.15 eV higher.", "Counting from the valence-band top, the study from r²SCAN's energies, in HSE06's gap of 5.38 eV on r²SCAN's structure, has (+2/+1) at 0.26 eV; (+1/0) at 0.43 eV; (0/−2) at 3.06 eV. That study's energy at a charge of +1 isn't plain r²SCAN's, whose self-interaction tends to spread a carrier. The trapped hole's energy is taken from its orbital, as calculated in the same structure without that carrier. Not all of that study's levels are settled.", "At a charge of 0, it has 7 O at 2.10 to 2.35 Å, where Zr had 7 O at 2.04 to 2.27 Å. At a charge of +2, it has 7 O at 2.07 to 2.43 Å, where Zr had 7 O at 2.04 to 2.27 Å, and one O atom has moved 1.0 Å off its site, and two O have formed a bond of 1.48 Å. At a charge of −2, it has 7 O at 2.25 to 2.55 Å, where Zr had 7 O at 2.04 to 2.27 Å.", "The defect's own relaxation in HSE06 gained 0.04 eV at +2, 0.03 eV at +1, 0.01 eV at 0, 0.01 eV at −1 and 0.01 eV at −2. With self-interaction taken out, the study in r²SCAN traps a hole 0.43 eV from the valence-band top, at a charge of +1. Methods can differ by half an eV or more on such a carrier, even on one structure.", "The following capture's numbers are only for information, and aren't settled, since one of its two states isn't counted as stable. At a charge of −2 the defect can capture a hole from the valence-band top, which frees 3.02 eV. The atoms then move, by 1.6 amu^½ Å in mass-weighted distance, and give 0.96 eV to phonons, so the emission peaks at 2.06 eV. Of that relaxation, 0.30 eV is the correction for the cell's size, mostly for the ions' polarisation beyond it. The motion and its forces are only those within the cell. By the forces that set off that motion, the phonons' mean energy is 64 meV, and so the Huang–Rhys factor is 15. That makes the band 0.58 eV wide at half its height in the cold, and 0.64 eV at 300 K. The two states' parabolas cross 1.1 eV up, which is the classical barrier to capture without light. Any error in HSE06's gap passes into these energies. This capture is at the level (−1/−2), 3.02 eV above the valence-band top and 2.43 eV below the conduction-band bottom. That isn't among the levels above, since the state at a charge of −1 misses being stable by 0.15 eV where it comes nearest. In that state, with one unpaired electron and 33% of the atoms' spin on one Pb, it has 7 O at 2.17 to 2.46 Å, where Zr had 7 O at 2.04 to 2.27 Å.", "HSE06 often makes so wide a gap too narrow, by a few tenths of an eV or, in the widest, by over 2 eV, so levels may lie further from one edge or both than is given, and one just inside the true gap may be missed."], "on DD-RSH-CAM": ["Our DFT code then relaxed the perfect cell and six of the defect's structures in DD-RSH-CAM, on the same lattice. The perfect cell's atoms moved by up to 0.06 Å, which gained 0.20 eV, and the defect's structures were given the same moves beforehand. The valence-band top and the gap of 6.53 eV are DD-RSH-CAM's by our DFT code for the crystal's own cell, whose atoms were relaxed likewise, but on a k-mesh and with its symmetry kept. That widened the gap by 0.14 eV. DD-RSH-CAM's share of exact exchange falls from 100% at short range to 21% at long range, which is the inverse of the crystal's electronic permittivity, and is half way between at 0.3 Å. Where a band edge is made of d levels whose shell isn't full, DD-RSH-CAM's gap can be far too wide: by 1 to 3 eV in the monoxides from MnO to NiO (Liu et al., 2020, J. Phys.: Condens. Matter 32, 015502). In our tests it is 0.7 eV too wide in TiO₂, whose shell is empty, and in LiCoO₂, whose cobalt has no moment, it is 6.5 eV where HSE06 gives 4.2.", "The study in r²SCAN has these doubts. At a charge of +2, some of the holes are in a bond between the host's own O atoms. In r²SCAN the lowest such bond that we found in the perfect crystal, calculated likewise, has its own level (+2/0) 0.42 eV above the valence-band top. The defect's state in r²SCAN lies 0.15 eV higher than it would with such holes in such bonds far away, so they are taken as the host's, and that method counts no charge from +2 up. A hole traps itself beside it by 0.43 eV, and in the perfect crystal by 0.35 eV, so the defect hardly binds it, and the energy and levels at a charge of +1 aren't counted. Whether a charge more positive than 0 is stable isn't known, since that turns on an energy that this method can't give. The hybrid started only from its structures, so a level beside a charge of +1 isn't settled here either.", "At a charge of +2, some of the holes are in a bond between the host's own O atoms. In DD-RSH-CAM the lowest such bond that we found in the perfect crystal, calculated likewise, has its own level (+2/0) 1.29 eV above the valence-band top. The defect's state in DD-RSH-CAM lies 0.18 eV higher than it would with such holes in such bonds far away, so they are taken as the host's, and that method counts no charge from +2 up. Whether a charge more positive than 0 is stable isn't known.", "At each structure's end our DFT code searched for a lower electronic state, with the net spin free. The atoms were held in that search, so it can miss a state that is lower only once they have moved. For the states that count it found none more than 0.03 eV lower.", "With r²SCAN, VASP also relaxed the states that are stable or nearly so in a larger supercell, of 144 atoms whose images lie 12.4 Å apart, and corrected them likewise. That changed their energies by +0.13 eV at +2, 0.00 eV at +1, 0.00 eV at 0, −0.03 eV at −1 and −0.07 eV at −2. DD-RSH-CAM wasn't run in that cell, and its energies at those charges are given the same changes. A still larger cell might move a level by up to as much again, either way. Any other charge takes the change of the nearest one that was repeated without a trapped carrier. Where its own hole is spread and not trapped, that state takes the change of the one without it.", "As the Fermi level rises through the gap, the defect's charge seems to go from +2 to 0, then −2. (+2/0) isn't settled, and came out 1.20 eV above the valence-band top and 5.33 eV below the conduction-band bottom. It takes more than one electron at once, but there the charge +1 lies 0.10 eV higher, so near that a negative U isn't shown. (0/−2) lies 3.88 eV above the valence-band top and 2.65 eV below the conduction-band bottom. It takes more than one electron at once (negative U), and there the charge −1 lies 0.17 eV higher.", "Counting from the valence-band top, the study from r²SCAN's energies, in HSE06's gap of 5.4 eV, has (+2/+1) at 0.26 eV; (+1/0) at 0.43 eV; (0/−2) at 3.06 eV. That puts (+2/+1) 5.12 eV, (+1/0) 4.95 eV and (0/−2) 2.32 eV below HSE06's conduction-band bottom. That study's energy at a charge of +1 isn't plain r²SCAN's, whose self-interaction tends to spread a carrier. The trapped hole's energy is taken from its orbital, as calculated in the same structure without that carrier. Not all of that study's levels are settled.", "At a charge of 0, it has 7 O at 2.09 to 2.36 Å, where Zr had 7 O at 2.04 to 2.28 Å. At a charge of +2, it has 7 O at 2.07 to 2.45 Å, where Zr had 7 O at 2.04 to 2.28 Å, and one O atom has moved 1.0 Å off its site, and two O have formed a bond of 1.46 Å. At a charge of −2, it has 7 O at 2.24 to 2.56 Å, where Zr had 7 O at 2.04 to 2.28 Å.", "The defect's own relaxation in DD-RSH-CAM gained 0.07 eV at +2, 0.08 eV at +1, 0.02 eV at 0, 0.01 eV at −1 and 0.02 eV at −2. With self-interaction taken out, the study in r²SCAN traps a hole 0.43 eV from the valence-band top, at a charge of +1. Methods can differ by half an eV or more on such a carrier, even on one structure.", "The following capture's numbers are only for information, and aren't settled, since one of its two states isn't counted as stable. At a charge of −2 the defect can capture a hole from the valence-band top, which frees 3.70 eV. The atoms then move, by 1.7 amu^½ Å in mass-weighted distance, and give 1.04 eV to phonons, so the emission peaks at 2.66 eV. Of that relaxation, 0.31 eV is the correction for the cell's size, mostly for the ions' polarisation beyond it. The motion and its forces are only those within the cell. By the forces that set off that motion, the phonons' mean energy is 66 meV, and so the Huang–Rhys factor is 16. That makes the band 0.62 eV wide at half its height in the cold, and 0.67 eV at 300 K. The two states' parabolas cross 1.7 eV up, which is the classical barrier to capture without light. Any error in DD-RSH-CAM's gap passes into these energies. This capture is at the level (−1/−2), 3.70 eV above the valence-band top and 2.82 eV below the conduction-band bottom. That isn't among the levels above, since the state at a charge of −1 misses being stable by 0.17 eV where it comes nearest. In that state, with one unpaired electron and 34% of the atoms' spin on one Pb, it has 7 O at 2.15 to 2.47 Å, where Zr had 7 O at 2.04 to 2.28 Å."]}, "run_times": ["HSE06 single point, with a search for lower states, in our DFT code, 2 runs (72 atoms): 518 to 760 s each on 8 vCPUs (AMD EPYC, Intel Xeon).", "HSE06 relaxation, with a search for lower states, in our DFT code, 7 runs (72 atoms): 307 to 3,563 s each on 8 vCPUs (AMD EPYC, Intel Xeon).", "HSE06 band edges of the host in our DFT code (12 atoms): 26 s on 16 vCPUs (AMD EPYC).", "HSE06 relaxation of the host's own cell in our DFT code (12 atoms): 180 s on 8 vCPUs (Intel Xeon).", "HSE06 band edges of the host in our DFT code (12 atoms): 40 s on 8 vCPUs (AMD EPYC).", "DD-RSH-CAM single point, with a search for lower states, in our DFT code, 2 runs (72 atoms): 738 to 1,092 s each on 8 vCPUs (AMD EPYC, Intel Xeon).", "DD-RSH-CAM relaxation, with a search for lower states, in our DFT code, 7 runs (72 atoms): 609 to 2,225 s each on 8 vCPUs (AMD EPYC, Intel Xeon).", "DD-RSH-CAM band edges of the host in our DFT code (12 atoms): 32 s on 16 vCPUs (AMD EPYC).", "DD-RSH-CAM relaxation of the host's own cell in our DFT code (12 atoms): 278 s on 8 vCPUs (Intel Xeon).", "DD-RSH-CAM band edges of the host in our DFT code (12 atoms): 132 s on 8 vCPUs (AMD EPYC).", "HSE06 single point of a reference in our DFT code, 2 runs (1 to 2 atoms): 18 to 41 s each on 8 vCPUs (AMD EPYC).", "r²SCAN single point, with a search for lower states, in our DFT code, 5 runs (72 atoms): 38 to 355 s each on 8 vCPUs (AMD EPYC, Intel Xeon).", "r²SCAN single point of a reference in our DFT code, 2 runs (1 to 2 atoms): 4 to 8 s each on 8 vCPUs (AMD EPYC).", "G₀W₀ of the host in our DFT code (12 atoms): 14 s on 16 vCPUs (AMD EPYC).", "G₀W₀ of a doped supercell in our DFT code, 2 runs (72 atoms): 71 to 179 s each on 16 vCPUs (Intel Xeon)."]}